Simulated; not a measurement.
{"series": "Defects on Zn's site in ZnTe, at a charge of +1, as scatterers of heat", "what_changes": "the guest", "about": "These values are gathered from the members' own records, and the series may have further members that aren't given here. A pair of members is compared in the methods that have both. The methods disagree on it if two put it in opposite orders, each by more than any stated margin, and it's otherwise too close to tell if one is within that margin. Signs are counted likewise. A percentage is null where the mean size is within the margin. Agreement between methods doesn't show that they're right.", "quantities": [{"quantity": "the thermal resistivity that 1e20 defects per cm³ add at 300 K, in m K/kW", "methods_and_checks": ["Each value is from VASP's force constants in that method, our T-matrix for one defect, and phono3py's Boltzmann equation, with our own sum over the three lowest branches. HSE06 and PBEsol take part of their force constants from r²SCAN, so the three aren't independent. Scattering by free carriers is left out, and for dopants that give them the measured added resistivity is typically four times r²SCAN's. For other impurities r²SCAN's is typically off by a factor of 1.6, either way. Both missed our pass mark of 1.5. Defects nearly always lower the conductivity, so the tally of signs says little here."], "members": [{"member": "B", "r²SCAN": 15.0, "HSE06": 16.4, "PBEsol": 13.3}, {"member": "Al", "r²SCAN": 5.9, "HSE06": 6.24, "PBEsol": 4.73}, {"member": "P", "r²SCAN": 78.0, "HSE06": 102.0, "PBEsol": 82.4}, {"member": "Ga", "r²SCAN": 3.05, "HSE06": 3.46, "PBEsol": 2.49}, {"member": "As", "r²SCAN": 56.8, "HSE06": 64.4, "PBEsol": 61.5}, {"member": "In", "r²SCAN": 7.5, "HSE06": 7.0, "PBEsol": 8.65}, {"member": "Sb", "r²SCAN": 78.0, "HSE06": 84.3, "PBEsol": 84.6}], "agreement": {"all methods": {"on_each_member's_sign": {"agree": 7, "disagree": 0}, "on_each_pair's_order": {"agree": 20, "disagree": 1}}, "HSE06 against r²SCAN": {"on_each_member's_sign": {"agree": 7, "disagree": 0}, "on_each_pair's_order": {"agree": 20, "disagree": 0, "too_close_to_tell": 1}, "mean_difference": 5.65, "mean_absolute_difference_as_percent_of_the_mean_size": 16.6, "mean_absolute_difference_in_changes_between_members_as_percent_of_their_mean_size": 22.4}, "PBEsol against r²SCAN": {"on_each_member's_sign": {"agree": 7, "disagree": 0}, "on_each_pair's_order": {"agree": 20, "disagree": 0, "too_close_to_tell": 1}, "mean_difference": 1.92, "mean_absolute_difference_as_percent_of_the_mean_size": 8.3, "mean_absolute_difference_in_changes_between_members_as_percent_of_their_mean_size": 9.9}}}, {"quantity": "the fall in the conductivity, as a mean over directions, at 300 K with 1e20 defects per cm³, in per cent", "methods_and_checks": ["Each value is from VASP's force constants in that method, our T-matrix for one defect, and phono3py's Boltzmann equation, with our own sum over the three lowest branches. HSE06 and PBEsol take part of their force constants from r²SCAN, so the three aren't independent. Scattering by free carriers is left out, and for dopants that give them the measured added resistivity is typically four times r²SCAN's. For other impurities r²SCAN's is typically off by a factor of 1.6, either way. Both missed our pass mark of 1.5. Defects nearly always lower the conductivity, so the tally of signs says little here."], "members": [{"member": "B", "r²SCAN": 21.5, "HSE06": 22.3, "PBEsol": 22.3}, {"member": "Al", "r²SCAN": 9.7, "HSE06": 9.8, "PBEsol": 9.3}, {"member": "P", "r²SCAN": 58.7, "HSE06": 64.1, "PBEsol": 64.1}, {"member": "Ga", "r²SCAN": 5.3, "HSE06": 5.7, "PBEsol": 5.1}, {"member": "As", "r²SCAN": 50.9, "HSE06": 52.9, "PBEsol": 57.1}, {"member": "In", "r²SCAN": 12.0, "HSE06": 10.9, "PBEsol": 15.8}, {"member": "Sb", "r²SCAN": 58.7, "HSE06": 59.6, "PBEsol": 64.7}], "agreement": {"margin": 1.0, "all methods": {"on_each_member's_sign": {"agree": 7, "disagree": 0}, "on_each_pair's_order": {"agree": 20, "disagree": 0, "too_close_to_tell": 1}}, "HSE06 against r²SCAN": {"on_each_member's_sign": {"agree": 7, "disagree": 0}, "on_each_pair's_order": {"agree": 20, "disagree": 0, "too_close_to_tell": 1}, "mean_difference": 1.21, "mean_absolute_difference_as_percent_of_the_mean_size": 4.9, "mean_absolute_difference_in_changes_between_members_as_percent_of_their_mean_size": 8.0}, "PBEsol against r²SCAN": {"on_each_member's_sign": {"agree": 7, "disagree": 0}, "on_each_pair's_order": {"agree": 20, "disagree": 0, "too_close_to_tell": 1}, "mean_difference": 3.09, "mean_absolute_difference_as_percent_of_the_mean_size": 10.5, "mean_absolute_difference_in_changes_between_members_as_percent_of_their_mean_size": 12.4}}}, {"quantity": "the guest's mean stiffness against being moved alone, as a change in per cent from that of the atom that it replaces", "methods_and_checks": ["Each value is from VASP's force constants in that method, our T-matrix for one defect, and phono3py's Boltzmann equation, with our own sum over the three lowest branches. HSE06 and PBEsol take part of their force constants from r²SCAN, so the three aren't independent. Scattering by free carriers is left out, and for dopants that give them the measured added resistivity is typically four times r²SCAN's. For other impurities r²SCAN's is typically off by a factor of 1.6, either way. Both missed our pass mark of 1.5."], "members": [{"member": "B", "r²SCAN": 47.0, "HSE06": 65.0, "PBEsol": 48.0}, {"member": "Al", "r²SCAN": 58.0, "HSE06": 61.0, "PBEsol": 47.0}, {"member": "P", "r²SCAN": 5.0, "HSE06": 17.0, "PBEsol": 4.0}, {"member": "Ga", "r²SCAN": 45.0, "HSE06": 49.0, "PBEsol": 37.0}, {"member": "As", "r²SCAN": 20.0, "HSE06": 32.0, "PBEsol": 18.0}, {"member": "In", "r²SCAN": 44.0, "HSE06": 48.0, "PBEsol": 36.0}, {"member": "Sb", "r²SCAN": 24.0, "HSE06": 32.0, "PBEsol": 19.0}], "agreement": {"margin": 2.0, "all methods": {"on_each_member's_sign": {"agree": 7, "disagree": 0}, "on_each_pair's_order": {"agree": 17, "disagree": 1, "too_close_to_tell": 3}}, "HSE06 against r²SCAN": {"on_each_member's_sign": {"agree": 7, "disagree": 0}, "on_each_pair's_order": {"agree": 17, "disagree": 1, "too_close_to_tell": 3}, "mean_difference": 8.71, "mean_absolute_difference_as_percent_of_the_mean_size": 25.1, "mean_absolute_difference_in_changes_between_members_as_percent_of_their_mean_size": 29.5}, "PBEsol against r²SCAN": {"on_each_member's_sign": {"agree": 7, "disagree": 0}, "on_each_pair's_order": {"agree": 17, "disagree": 0, "too_close_to_tell": 4}, "mean_difference": -4.86, "mean_absolute_difference_as_percent_of_the_mean_size": 14.8, "mean_absolute_difference_in_changes_between_members_as_percent_of_their_mean_size": 23.9}}}]}